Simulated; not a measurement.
{"title": "Selective deposition: the packing of a layer of aniline on amorphous MoO₃ with 4.1 OH per nm² (a model of molybdenum's native oxide)", "series": [{"series": "Selective deposition: a layer of aniline on each surface", "what_changes": "the surface"}, {"series": "Selective deposition: a layer of each inhibitor on amorphous MoO₃ with 4.1 OH per nm² (a model of molybdenum's native oxide)", "what_changes": "the inhibitor"}], "layer": "a layer of C₆H₆N from aniline, held by N–Mo bonds, in place of some of the face's OH", "equation": "aniline + OH* → C₆H₆N* + H₂O", "notation": "A star marks what is bound to the surface.", "method": {"slab": "The slab is a free film of fixed area, which a learned potential quenched from the melt, gave three split water molecules on top, and annealed. r²SCAN+rVV10 then relaxed it, and found no lower form in three anneals of 2 ps from 600 K. Its lower part is held, and its back is bare. For this record DFT relaxed all but the 43 held atoms of the slab's 105 (Mo₂₄H₆O₇₅), in a periodic cell of 13.00 by 13.00 Å at 120° (1.46 nm²) that is 32.5 Å high.", "dft": "Plane-wave PAW DFT, with a cutoff of 540 eV (around which the plane waves fade out), the Γ point alone, Gaussian smearing of 0.01 eV and a dipole correction. Each gas is one molecule in a box, at the same cutoff. Structures were converged on r²SCAN+rVV10's own forces, nearly always to 0.04 eV/Å, and to 0.1 unless a doubt says otherwise, by our optimiser, in which a learned potential only chooses the next point. Each energy is then a single point with a search for lower electronic states, magnetic ones included. The values in HSE06-D3(BJ), optB88-vdW and rev-vdW-DF2 are such single points on r²SCAN+rVV10's structures, and not those methods' own minima or saddles.", "form": "Its form is the product of a first reaction on the clean face: condensation of its N–H with the face's O–H group. Our rule on r²SCAN+rVV10's rates picked it as the likeliest to last, of the forms that were calculated.", "search": "Molecules were added one at a time, from 405 starts in all, which the potential PET-MAD (PET-MAD-S 1.6, learned from r²SCAN without spin), with D3(BJ) added, relaxed and ranked. In that search each took the lowest site that was left, and the earlier ones kept theirs, though DFT may have preferred other sites at each coverage. The best were also annealed from 450 K with a second learned potential. At each listed coverage DFT took a few steps from the best few of each search, and relaxed the lowest. A lower packing may exist."}, "known_errors": ["This method's transition states missed our check against measurements: r²SCAN+rVV10 put 18 of 19, mostly of small molecules on silicon and metals, lower against the gas than experiments do, and was off by 0.38 eV on average (76% of their mean size, or 3.7 decades in a rate at 250 °C), and rev-vdW-DF2 by 0.30 eV (59%). A second check judged r²SCAN+rVV10's mean errors by pass marks that we fixed beforehand. Its measurements are mostly of small molecules, and its desorptions mostly of weakly bound ones, near 200 K. The 55 free-energy barriers to desorption from metals were 22% off, mostly too high, which passes, but is no better than guessing one value for all (rev-vdW-DF2 was 30% off, mostly too low, and misses). Without Au and Ag r²SCAN+rVV10's error is 32%, which would miss. The 31 on bare oxides and graphite were 18% off, which passes (rev-vdW-DF2 was 29% off, and misses). The 20 prefactors of desorption were 1.5 decades off, mostly too high, which only just passes, but is no better than guessing one value for all. The 16 free-energy barriers to a first reaction on metals were 26% off, mostly too low, which misses (rev-vdW-DF2 was 26% off, mostly too low, and misses). The 14 free-energy barriers to a layer's decomposition on metals were 51% off, mostly too high, which misses, and is no better than guessing one value for all (rev-vdW-DF2 was 50% off, and misses). The worst was four times too high, in a perfect layer that left its fragments no free site, and 3 more layers gave no value. The 10 chances that a precursor reacts at a collision were 4.2 decades off, too high in 8, which misses, and is no better than guessing one value for all (rev-vdW-DF2 was 4.0 decades off, too high in 8, and misses). About half of those references are our estimates from the dose that saturates a face, whereas the calculation is for its best site. The 12 chances that H₂ or CH₄ reacts at a collision with a metal were 1.6 decades off, too high in 12, which passes (rev-vdW-DF2 was 1.0 decades off, too high in 10, and passes). The 43 full layers' densities were 27% off, which misses. On metals the outcome was right for 42 of 43 molecules that react on heating, and 18 of 27 that leave whole, which misses. Another 5 of its slowest cases hadn't ended. No rate was checked for a precursor of Mo, Ru or Hf, on a native oxide, or for any precursor on a layer.", "Of 30 random early layers that were searched again, twice as hard and from another seed, 28 (nine on conductors) were compared in r²SCAN+rVV10, as the other two had since been given another form. The full layer's count changed in 10 (36%), by one molecule in seven and by two in three, so its density is rough. At the same coverage the mean energy of adding moved by 0.05 eV on average (4% of its mean size), either way. The first molecule's moved by over 0.1 eV in five, and by 0.69 eV (32%) at most.", "This is one patch of 1.5 nm² of one glass, whose sites differ from each other and from other patches'. It has a hollow about 5 Å deep. All of its Mo is Mo(VI), where a real native oxide has lower oxides and the metal beneath it, which can take or give electrons.", "Every molecule takes one form, that of the first on the clean face, and counts only if it lies about as close to the face as that. Later reactions, such as further bonds to the face or cross-links, are left out, as are the barriers to adding each molecule. The cell holds a whole number of molecules, so the density comes in steps of 0.68 per nm². A real layer has disorder and gaps that so small a cell can't show.", "Energies are electronic ones, extrapolated to no smearing, with no zero-point, thermal or entropy terms and no spin–orbit coupling. They hold for this slab and coverage, and the slab's size wasn't varied for this case.", "These are calculated steps on ideal slabs, and no forecast of whether or where a film grows, even where the methods agree. A rule that we built on such steps called 22 of 50 published cases of selective deposition rightly (44%), where always saying “no selectivity” gets 25."], "doubts": ["Some of these results are doubtful; see the notes after them."], "coverages": {"about": "An energy of adding is the equation's, for each molecule that was added since the row before, and is negative where that is favourable. Heights are those of each molecule's top atom above the clean face's four highest heavy atoms. The hidden share and the widest opening (a circle's diameter) are of the molecules' van der Waals spheres, seen from straight above. The spacing is the mean distance to the nearest molecule's foot. Charges are Bader's, for each molecule's largest fragment. All but the energies are r²SCAN+rVV10's.", "in_order": [{"molecules": 0, "per_nm2": 0.0, "protons_on_the_face": {"O–H": 6}, "dipole_e_Å": 0.27, "levels_from_the_vacuum_eV": {"highest_filled": -8.36, "lowest_empty": -6.07}}, {"molecules": 1, "per_nm2": 0.7, "energy_of_adding_eV": {"r²SCAN+rVV10": -0.11, "rev-vdW-DF2": -0.1, "optB88-vdW": -0.19, "HSE06-D3(BJ)": -0.26}, "bonds_to_the_face": {"N–Mo": {"for_each_molecule": 1.0, "mean_Å": 1.92}}, "hydrogen_bonds": {"its N–H to the face's O": {"for_each_molecule": 1.0, "mean_Å": 1.88}}, "heights_Å": [5.0], "spacing_Å": 13.0, "hidden_share": 0.16, "widest_opening_Å": 9.5, "charge_e": -0.09, "protons_on_the_face": {"O–H": 5}, "dipole_e_Å": 0.88, "levels_from_the_vacuum_eV": {"highest_filled": -6.13, "lowest_empty": -5.31}}, {"molecules": 2, "per_nm2": 1.4, "bonds_to_the_face": {"N–Mo": {"for_each_molecule": 1.0, "mean_Å": 1.96}}, "hydrogen_bonds": {"its N–H to the face's O": {"for_each_molecule": 0.5, "mean_Å": 2.21}}, "heights_Å": [1.9, 4.2], "spacing_Å": 2.0, "hidden_share": 0.43, "widest_opening_Å": 6.6, "charge_e": -0.14, "protons_on_the_face": {"O–H": 4}, "dipole_e_Å": 0.87, "levels_from_the_vacuum_eV": {"highest_filled": -5.66, "lowest_empty": -5.41}}, {"molecules": 3, "per_nm2": 2.0, "bonds_to_the_face": {"N–Mo": {"for_each_molecule": 1.0, "mean_Å": 1.96}}, "hydrogen_bonds": {"its N–H to the face's O": {"for_each_molecule": 0.7, "mean_Å": 2.07}}, "heights_Å": [1.8, 3.7, 4.1], "spacing_Å": 2.8, "hidden_share": 0.58, "widest_opening_Å": 5.7, "charge_e": -0.18, "protons_on_the_face": {"O–H": 3}, "dipole_e_Å": 1.14, "levels_from_the_vacuum_eV": {"highest_filled": -5.45, "lowest_empty": -4.91}}, {"molecules": 4, "per_nm2": 2.7, "is": "the full layer", "bonds_to_the_face": {"N–Mo": {"for_each_molecule": 1.2, "mean_Å": 2.06}}, "hydrogen_bonds": {"its N–H to the face's O": {"for_each_molecule": 0.5, "mean_Å": 2.07}}, "heights_Å": [2.2, 3.8, 4.3, 4.7], "spacing_Å": 3.3, "hidden_share": 0.7, "widest_opening_Å": 3.8, "charge_e": -0.24, "protons_on_the_face": {"O–H": 2}, "dipole_e_Å": 1.37, "levels_from_the_vacuum_eV": {"highest_filled": -5.26, "lowest_empty": -4.6}}, {"molecules": 5, "per_nm2": 3.4, "is": "one more than the full layer", "bonds_to_the_face": {"N–Mo": {"for_each_molecule": 1.2, "mean_Å": 2.05}}, "hydrogen_bonds": {"its N–H to the face's O": {"for_each_molecule": 0.4, "mean_Å": 2.17}}, "heights_Å": [2.4, 2.8, 4.2, 5.0, 5.2], "spacing_Å": 2.4, "hidden_share": 0.74, "widest_opening_Å": 4.2, "charge_e": -0.25, "protons_on_the_face": {"O–H": 1}, "dipole_e_Å": 1.58, "levels_from_the_vacuum_eV": {"highest_filled": -5.02, "lowest_empty": -4.62}}]}, "full_layer": {"criterion": "By our own criterion the layer is full once further molecules would each gain over 0.5 eV less than the first, on average. That is the least limit that we use.", "molecules": 4, "per_nm2": 2.7, "count_by_each_method_among_the_listed_coverages": {"r²SCAN+rVV10": 4, "rev-vdW-DF2": 4, "optB88-vdW": 4, "HSE06-D3(BJ)": 4}}, "values": [{"quantity": "the energy of adding the first molecule", "eV": {"r²SCAN+rVV10": -0.11, "rev-vdW-DF2": -0.1, "optB88-vdW": -0.19, "HSE06-D3(BJ)": -0.26}, "agreement": "The slab's 4 methods with dispersion agree on the sign, and span 0.16 eV, or 145% of r²SCAN+rVV10's value."}, {"quantity": "the mean energy of adding a molecule, up to the full layer", "eV": {"r²SCAN+rVV10": 0.06, "rev-vdW-DF2": 0.04, "optB88-vdW": -0.1, "HSE06-D3(BJ)": -0.07}, "agreement": "The slab's 4 methods with dispersion disagree on the sign, and span 0.16 eV, or 267% of r²SCAN+rVV10's value."}], "notes": ["HSE06-D3(BJ)'s values are less sure, since the program warned of the clean slab, the cell with 1 molecule, the cell with 2 molecules, the cell with 3 molecules, the cell with 4 molecules, the cell with 5 molecules and the layer with a hole (dispersion reference change)."], "structure": {"about": "The full layer as r²SCAN+rVV10 relaxed it, in Å, without the hydrogens on carbon. The vacuum lies along +z.", "cell_in_the_plane": [[13.0, 0.0], [-6.5, 11.26]], "molecules": ["N 4.99 11.73 17.89; C 5.79 11.97 18.99; C 5.84 13.26 19.55; C 6.65 13.53 20.63; C 7.42 12.51 21.19; C 7.36 11.22 20.67; C 6.55 10.95 19.57; H 4.43 12.55 17.64", "N 3.25 10.83 16.09; C 2.21 10.81 17.02; C 1.58 12.02 17.33; C 0.66 12.07 18.37; C 0.34 10.91 19.07; C 0.92 9.70 18.71; C 1.86 9.64 17.70; H 3.19 11.61 15.44", "N 11.77 4.86 17.35; C 12.54 5.39 18.37; C 11.97 5.85 19.57; C 12.80 6.30 20.59; C 14.18 6.31 20.43; C 14.74 5.88 19.23; C 13.94 5.43 18.21; H 12.36 4.51 16.59", "N -3.98 8.88 17.32; C -3.76 8.64 18.71; C -2.75 9.30 19.40; C -2.54 9.02 20.74; C -3.34 8.09 21.41; C -4.35 7.44 20.72; C -4.56 7.70 19.37; H -4.84 8.41 17.06"], "atoms_of_the_face_that_they_are_bonded_to": "Mo 9.90 4.45 17.03; Mo -2.31 8.16 16.07; Mo -4.15 10.93 16.41; Mo 5.11 10.36 16.47"}, "notes_on_the_results": {"doubts": ["By r²SCAN+rVV10 this form wouldn't be taken up in 100 s at 100 Pa and then stay for a second, between 100 and 300 °C, so the layer may not form.", "D3's coefficients for Mo switch near these structures, by a step of about 0.18 eV for each such atom, so HSE06-D3(BJ)'s values are less sure."]}, "run_times": ["search for a layer's packing with the learned potential PET-MAD and D3(BJ), 6 runs (118 to 183 atoms): 275 to 584 s each on 32 vCPUs (AMD EPYC, Intel Xeon).", "r²SCAN+rVV10 relaxation, with the learned potential PET-MAD choosing the steps, 7 runs (105 to 160 atoms): 22 to 398 s each on 16 vCPUs (AMD EPYC).", "r²SCAN+rVV10 single point, with a search for lower electronic states, 8 runs (105 to 160 atoms): 174 to 413 s each on 16 vCPUs (AMD EPYC, Intel Xeon).", "anneals by molecular dynamics, and relaxations with a learned potential, and not DFT, 5 runs (116 to 160 atoms): 99 to 144 s each on one shared H100.", "r²SCAN+rVV10 start of a relaxation, with the learned potential PET-MAD choosing the steps, 25 runs (116 to 160 atoms): 94 to 648 s each on 16 vCPUs (AMD EPYC, Intel Xeon).", "r²SCAN+rVV10 relaxation of a molecule in the DFT code, with the learned potential PET-MAD choosing the steps, 2 runs (3 to 14 atoms): 19 to 20 s each on 8 vCPUs (AMD EPYC).", "r²SCAN+rVV10 single point of a molecule in the DFT code, with a search for lower electronic states, 2 runs (3 to 14 atoms): 14 to 36 s each on 8 vCPUs (AMD EPYC).", "search for a layer's weakest molecule with the learned potential PET-MAD and D3(BJ) (157 atoms): 68 s on 16 vCPUs (Intel Xeon).", "rev-vdW-DF2 single point, with a search for lower electronic states, 7 runs (105 to 160 atoms): 49 to 171 s each on 16 vCPUs (AMD EPYC, Intel Xeon).", "optB88-vdW single point, with a search for lower electronic states, 7 runs (105 to 160 atoms): 43 to 266 s each on 16 vCPUs (AMD EPYC, Intel Xeon).", "HSE06-D3(BJ) single point, with a search for lower electronic states, 7 runs (105 to 160 atoms): 23 to 37 s each on one H100.", "rev-vdW-DF2 single point of a molecule in the DFT code, with a search for lower electronic states, 2 runs (3 to 14 atoms): 10 to 19 s each on 8 vCPUs (AMD EPYC).", "optB88-vdW single point of a molecule in the DFT code, with a search for lower electronic states, 2 runs (3 to 14 atoms): 9 to 20 s each on 8 vCPUs (AMD EPYC).", "HSE06-D3(BJ) single point of a molecule in the DFT code, with a search for lower electronic states, 2 runs (3 to 14 atoms): 10 to 27 s each on 8 vCPUs (AMD EPYC)."]}